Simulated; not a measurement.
{"formula": "Hg7InS6Cl5", "space_group": "P-1", "property": "the gap and the moments in a hybrid functional", "method": {"name": "a hybrid functional, starting from the crystal as relaxed in r²SCAN+rVV10", "program": "dft", "settings": {"hybrid": "r2SCANh"}, "run_in": "r²SCANh", "as_run": ["The DFT code calculated the crystal as relaxed in r²SCAN+rVV10, with no atom moved, in r²SCANh, which has 10% exact exchange at every range, with the rest of exchange and correlation from r²SCAN."], "in_general": "Bands and any moments are made self-consistent in the hybrid from the ground state's magnetic order, with atoms held and without spin–orbit coupling. The less a crystal screens, the more exact exchange it needs. In our tests against 125 nonmagnetic solids' measured gaps, HSE06 was mostly nearer where PBE0 gave under 5 eV, which averaged 0.5 too wide. PBE0 was nearer above. Beyond 6.5 eV both fell short. The DFT code gives the levels and the moments, and our own scripts find the band edges among them."}, "notes": ["The DFT code calculated the crystal as relaxed in r²SCAN+rVV10, with no atom moved, in r²SCANh, which has 10% exact exchange at every range, with the rest of exchange and correlation from r²SCAN."], "structure": {"cell": {"a": 7.41, "b": 10.382, "c": 13.747, "alpha": 108.74, "beta": 104.99, "gamma": 93.9}, "sites": [["Hg", "1a", 0, 0, 0], ["Hg", "1h", 0.5, 0.5, 0.5], ["Hg", "2i", 0.0277, 0.3893, 0.663], ["Hg", "2i", 0.2147, 0.368, 0.9444], ["Hg", "2i", 0.2887, 0.1239, 0.5617], ["Hg", "2i", 0.3125, 0.7139, 0.9404], ["Hg", "2i", 0.3703, 0.9571, 0.23], ["Hg", "2i", 0.3762, 0.4589, 0.2306], ["In", "2i", 0.1185, 0.8624, 0.6763], ["S", "2i", 0.0432, 0.4995, 0.8512], ["S", "2i", 0.1292, 0.2899, 0.5064], ["S", "2i", 0.1307, 0.8324, 0.0657], ["S", "2i", 0.3609, 0.6249, 0.3924], ["S", "2i", 0.3672, 0.2696, 0.0732], ["S", "2i", 0.396, 0.9311, 0.6015], ["Cl", "2i", 0.0261, 0.9215, 0.3282], ["Cl", "2i", 0.1372, 0.2059, 0.2489], ["Cl", "2i", 0.2611, 0.6454, 0.6687], ["Cl", "2i", 0.3226, 0.9748, 0.8674], ["Cl", "2i", 0.4829, 0.3191, 0.8301]], "relaxed_in": "r²SCAN+rVV10", "starting_structure": "a measured one from the Crystallography Open Database"}, "values": {"band_gap_by_r²SCANh_in_eV": 2.47}, "notes_on_the_results": {"notes": ["Band gap (r²SCANh): 2.47 eV, indirect, from the zone-boundary point k = (0, 0.5, −0.5) to Γ. The least direct gap is 2.51 eV, at Γ. r²SCAN+rVV10's own gap is 1.86 eV, and its least direct gap is 1.89 eV. Here k is in the reciprocal axes of the conventional cell."]}, "run_times": {"this_calculation": ["r²SCANh single point with band energies (38 atoms, 6 k-points, bands at 6 k-points): 46 s on 32 vCPUs (AMD EPYC)."]}}